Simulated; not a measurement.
{"formula": "Ca6Pt2In", "space_group": "Immm", "property": "orbital make-up of the electronic states", "method": {"name": "r²SCAN, with Löwdin's projections of the states", "program": "our DFT code", "known_error": "In our tests on 61 crystals, our DFT code and VASP agreed within 0.05 eV on a centre and 1 point on a share nine times in ten, but another choice of orbitals often changes a share by 10 to 60% of itself, and typically moves a centre by 0.1 eV, or by 0.3 for an early metal's d and 0.7 for a metal's p."}, "notes": ["Our DFT code projects the states on free atoms' orbitals, made orthogonal by Löwdin's method, and our own script averages over energy, so counts and shares are approximate.", "The values leave out spin–orbit coupling."], "caution": "Some of these results are doubtful; see the notes after them.", "values": {"filled_shells": null, "shares_at_the_fermi_level_percent": null}, "structure": {"cell": {"a": 9.622, "b": 9.769, "c": 11.069}, "sites": [["Ca", "8l", 0, 0.3038, 0.2445], ["Ca", "8m", 0.1788, 0, 0.1568], ["Ca", "8n", 0.2937, 0.3225, 0], ["Pt", "4g", 0, 0.1965, 0], ["Pt", "4i", 0, 0, 0.3675], ["In", "2b", 0, 0.5, 0.5], ["In", "2d", 0.5, 0, 0.5]], "relaxed_in": "r²SCAN", "starting_structure": "a calculated one from the Alexandria database"}, "ground_state": {"method": "r²SCAN", "program": "our DFT code", "energy_above_hull_meV_per_atom": 45, "magnetic_order": "ferromagnetic"}, "notes_on_the_results": {"notes": ["A run for this analysis departs from the ground state's: a moment differs by 0.65 μB. So one of the two isn't converged, or they are in different states. For that reason its figures, which follow, don't count as the crystal's values. Filled states per atom, of the shells that this analysis covers, with their centre, and in brackets their mean energies around the 10% and the 90% mark: Pt 5d, 9.5 electrons at −3.08 eV (−3.57 to −2.29); In 5s, 1.7 electrons at −5.24 eV (−6.40 to −1.96); In 5p, 3.4 electrons at −1.29 eV (−3.37 to −0.17). Energies are from the Fermi level, and states are counted down to −12 eV, or −17 for In 5s and In 5p. A shell may have gaps between its marks, and a little weight in a distant band can pull either one far out.", "A run for this analysis departs from the ground state's: a moment differs by 0.65 μB. So one of the two isn't converged, or they are in different states. For that reason its figures, which follow, don't count as the crystal's values. States at the Fermi level, per eV and per atom of each element: Ca 3d 0.439, Pt 5d 0.117, In 5s 0.024 and In 5p 1.024. So the states there are 49% Ca 3d, 4% Pt 5d, 19% In 5p and 27% in other orbitals. The d shell of Ca is wide enough to take in part of its neighbours' states, so its share can be too high. All the states, of both spins, per eV and atom: 0.594 at the Fermi level. Below it they average 0.711 over 0.3 eV and 0.469 over 1.5 eV, and above it 0.618 and 0.769. Within 1.5 eV of the Fermi level, and averaged over about 0.1 eV, that density is highest (1.12) at +1.25 eV. It is lowest (0.30) at −1.30 eV.", "The remaining notes are on the crystal's structure and ground state.", "DFT often gives a metal weak moments that the real one lacks, so this one's may not be real."]}, "run_times": {"this_property": ["Our DFT code, r²SCAN single point with density of states, 8 runs (18 atoms, 10×10×10 k-mesh for the density of states, spin-polarised): from 2.2 min (5×5×5 k-mesh) to 6.8 min (8×8×8 k-mesh) on 16 vCPUs (AMD EPYC), summing to 39 min.", "Of these, the runs added for the analysis of the shells (methods run: r²SCAN) used 5.4 vCPU-hours.", "Of these, the runs added for the analysis of the Fermi level (methods run: r²SCAN) used 5.1 vCPU-hours.", "A calculation may also rest on runs that weren't added for it."]}}